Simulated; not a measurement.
{"formula": "Sr2Ga3Al", "space_group": "P-6m2", "property": "plasma frequency and Fermi velocity", "method": {"name": "r²SCAN", "program": "The DFT code and BoltzTraP2 26.3.1", "known_error": "In our tests on 28 metals, its plasma frequencies missed the measured ones by 13% in the median and were mostly too high, most of all in the magnets Fe and FeSn, at 1.7 and 2.6 times the measured."}, "notes": ["BoltzTraP2 interpolated the bands from 728 irreducible k-points. The sums over the Fermi surface are at 300 K, without spin–orbit coupling. The plasma frequency is Drude's, unscreened. All electrons are taken to have one mean free path λ, which isn't calculated. Correlations that make electrons heavier are left out."], "structure": {"cell": {"a": 4.351, "c": 9.605}, "sites": [["Sr", "2g", 0, 0, 0.2471], ["Ga", "1c", "1/3", "2/3", 0], ["Ga", "1d", "1/3", "2/3", 0.5], ["Ga", "1e", "2/3", "1/3", 0], ["Al", "1f", "2/3", "1/3", 0.5]], "relaxed_in": "r²SCAN", "starting_structure": "a calculated one from the Materials Project"}, "values": {"plasma_frequency_eV": 3.66, "rms_fermi_velocity_1e5_m_per_s": 5.63, "resistivity_times_mean_free_path_1e-16_ohm_m2": 22.2, "lowest_plasma_frequency_eV": 2.54, "highest_plasma_frequency_eV": 4.1, "resistivity_times_mean_free_path_along_best_axis_1e-16_ohm_m2": 18.0, "resistivity_times_mean_free_path_along_worst_axis_1e-16_ohm_m2": 41.9}, "ground_state": {"method": "r²SCAN", "program": "dft", "energy_above_hull_meV_per_atom": 3, "magnetic_order": "none"}, "notes_on_the_results": {"notes": ["The plasma frequency is 4.10 eV in the ab plane and 2.54 along c, with a root mean square of 3.66. On their own k-mesh, these sums have 0.42 states per eV and atom at the Fermi level.", "The resistivity times λ is 18.0 × 10⁻¹⁶ Ω m² in the ab plane and 41.9 along c, with a harmonic mean of 22.2."]}, "run_times": {"this_property": ["r²SCAN single point with band energies, 7 runs (6 atoms, 324 k-points): from 17 s (bands at 48 k-points) to 55 s (bands at 728 k-points) on 4 vCPUs, summing to 3.3 min.", "BoltzTraP2, band interpolation and Boltzmann transport, 4 runs (6 atoms, 6 bands): from 4 s (48 irreducible k-points) to 9 s (728 irreducible k-points) on 4 vCPUs (AMD EPYC), summing to 24 s.", "Together these used 15 vCPU-minutes."]}}